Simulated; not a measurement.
{"formula": "C13H18BrNO2S", "space_group": "P-1", "property": "relaxed structure and formation energy", "method": {"name": "r²SCAN+rVV10", "program": "dft", "known_error": "On molecular and organic crystals with hydrogen in our tests, none with a Hubbard U, it put 14 formation energies 0.1 eV per atom below their measured enthalpies, and made volumes 5% too small, on average. Its competing phases and elements may have used any of our builds. Put on one zero, their energies agreed within 0.13 meV per atom in nine of ten, but about one magnetic run in fifty ended in another state."}, "notes": ["The hull is built from a list of measured and predicted phases of these elements, in the same method. Most of those were relaxed by a learned potential and then loosely by DFT, which in a few left the potential's cell as it was.", "The formation energy leaves out zero-point energy, which matters with so much hydrogen, and in our tests those of compounds rich in N–H bonds lay 0.06 to 0.19 eV per atom below their measured enthalpies.", "The cohesive energy is relative to free atoms, and not to free molecules.", "An organic compound can lie far above the hull and still keep, since its bonds change only over high barriers.", "The groups are judged by their atoms' distances, and leave out bonds to metals.", "A label such as C1 counts that element's sites, in the structure's order.", "The formation energy is relative to graphite, H₂ molecules, O₂ molecules, N₂ molecules, orthorhombic S₈ and solid Br₂.", "Our list of phases has no other structure of this formula, so none was compared.", "In a crystal of molecules, the gap in r²SCAN+rVV10 was typically 35 to 45% narrower than by G₀W₀ in our tests."], "values": {"formation_energy_eV_per_atom": -0.192, "energy_above_hull_meV_per_atom": 175, "cohesive_energy_eV_per_atom": 4.56, "band_gap_eV": 4.15, "gap_is_direct": false, "least_direct_gap_eV": 4.23, "density_g_per_cm3": 1.65, "volume_Å3_per_atom": 9.31, "magnetic_order": "none", "covalent_groups_of_non_metals_per_formula_unit": {"C13H18BrNO2S": 1}, "dimensions_of_bonding": 0, "is_polar": false, "nearest_neighbours_Å": {"H–N": 1.02, "C–H": 1.08, "C–C": 1.39, "O–S": 1.44, "C–Br": 1.99}, "neighbours": {"C1, C4, C8 and C10": "1 H at 1.08 to 1.09 Å and 2 C at 1.39 to 1.40 Å (C–C–C 119 to 121°)", "C2": "3 C (2 at 1.40 and 1 at 1.50 Å)", "C3": "3 H at 1.09 Å and 1 C at 1.50 Å", "C5, C6, C9 and C12": "2 H at 1.09 to 1.10 Å (107° apart) and 2 C at 1.51 to 1.53 Å (C–C–C 111 to 112°)", "C7": "2 C at 1.39 Å (121° apart) and 1 S at 1.77 Å", "C11": "1 H at 1.10 Å, 1 N at 1.48 Å and 2 C at 1.53 Å", "C13": "1 H at 1.09 Å, 2 C at 1.51 and 1.53 Å (C–C–C 113°) and 1 Br at 1.99 Å", "H1, H2, H3, H4, H5, H6, H8, H9, H10, H11, H12, H13, H14, H15, H16, H17 and H18": "1 C at 1.08 to 1.10 Å", "H7": "1 N at 1.02 Å, facing 1 O at 1.88 Å (N–H···O 176°)", "O1 and O2": "1 S at 1.44 to 1.45 Å", "N": "1 H at 1.02 Å, 1 C at 1.48 Å and 1 S at 1.63 Å (C–N–S 119°)", "S": "2 O at 1.44 and 1.45 Å (120° apart), 1 N at 1.63 Å and 1 C at 1.77 Å", "Br": "1 C at 1.99 Å"}, "lowest_mixture_of_other_formulas": [{"formula": "CH4", "space_group": "I-43m", "share_of_atoms": 0.347, "formation_energy_eV_per_atom": -0.258, "structure_is_from": "the Materials Project"}, {"formula": "C", "share_of_atoms": 0.292}, {"formula": "H2O", "space_group": "R-3", "share_of_atoms": 0.167, "formation_energy_eV_per_atom": -1.067, "structure_is_from": "the Materials Project"}, {"formula": "NH4Br", "space_group": "P-43m", "share_of_atoms": 0.167, "formation_energy_eV_per_atom": -0.6, "structure_is_from": "the Materials Project"}, {"formula": "S", "share_of_atoms": 0.028}], "energy_above_that_mixture_meV_per_atom": 175}, "structure": {"cell": {"a": 6.687, "b": 9.168, "c": 11.466, "alpha": 75.54, "beta": 79.87, "gamma": 87.85}, "sites": [["C", "2i", 0.0177, 0.1275, 0.2109], ["C", "2i", 0.0225, 0.8202, 0.589], ["C", "2i", 0.0658, 0.2264, 0.5074], ["C", "2i", 0.0987, 0.1703, 0.3008], ["C", "2i", 0.0979, 0.4512, 0.857], ["C", "2i", 0.136, 0.3665, 0.7562], ["C", "2i", 0.1892, 0.9049, 0.7692], ["C", "2i", 0.2292, 0.8552, 0.5704], ["C", "2i", 0.2937, 0.5243, 0.8663], ["C", "2i", 0.3131, 0.8976, 0.6595], ["C", "2i", 0.303, 0.249, 0.7754], ["C", "2i", 0.4573, 0.4061, 0.8919], ["C", "2i", 0.4968, 0.3137, 0.7978], ["H", "2i", -0.0188, 0.5362, 0.8375], ["H", "2i", 0.0212, 0.3415, 0.5106], ["H", "2i", 0.0095, 0.154, 0.5978], ["H", "2i", -0.0024, 0.311, 0.7504], ["H", "2i", 0.0381, 0.374, 0.9449], ["H", "2i", 0.116, 0.1197, 0.1267], ["H", "2i", 0.0787, 0.1343, 0.9213], ["H", "2i", 0.1825, 0.4466, 0.6678], ["H", "2i", 0.2313, 0.2224, 0.4898], ["H", "2i", 0.2592, 0.1974, 0.2841], ["H", "2i", 0.2665, 0.586, 0.9375], ["H", "2i", 0.3251, 0.8478, 0.4853], ["H", "2i", 0.3398, 0.202, 0.6953], ["H", "2i", 0.3474, 0.6067, 0.7803], ["H", "2i", 0.4098, 0.3259, 0.9807], ["H", "2i", 0.3939, 0.7754, 0.1799], ["H", "2i", 0.4737, 0.923, 0.6457], ["H", "2i", 0.4002, 0.5432, 0.1033], ["O", "2i", 0.1942, 0.8646, 1.0016], ["O", "2i", 0.5113, 0.9506, 0.852], ["N", "2i", 0.2287, 0.1276, 0.8845], ["S", "2i", 0.2941, 0.9549, 0.8849], ["Br", "2i", 0.3689, 0.5573, 0.3616]], "relaxed_in": "r²SCAN+rVV10", "before_relaxation": {"source": "a measured one from the Crystallography Open Database", "space_group": "P-1", "cell": {"a": 7.014, "b": 9.494, "c": 11.755, "alpha": 74.26, "beta": 79.41, "gamma": 86.75}, "sites": [["C", "2i", 0.0164, 0.1106, 0.2131], ["C", "2i", 0.0246, 0.8198, 0.6014], ["C", "2i", 0.0644, 0.2298, 0.489], ["C", "2i", 0.093, 0.155, 0.2979], ["C", "2i", 0.1078, 0.446, 0.8485], ["C", "2i", 0.1519, 0.367, 0.7494], ["C", "2i", 0.1821, 0.9083, 0.7714], ["C", "2i", 0.2216, 0.8415, 0.5862], ["C", "2i", 0.2906, 0.5041, 0.8697], ["C", "2i", 0.3013, 0.8857, 0.6695], ["C", "2i", 0.305, 0.2462, 0.7736], ["C", "2i", 0.4389, 0.3819, 0.897], ["C", "2i", 0.4841, 0.2988, 0.8036], ["H", "2i", 0.0188, 0.5266, 0.8262], ["H", "2i", 0.0207, 0.3273, 0.4895], ["H", "2i", 0.0257, 0.1649, 0.5674], ["H", "2i", 0.0334, 0.3244, 0.7425], ["H", "2i", 0.0454, 0.3789, 0.9222], ["H", "2i", 0.0975, 0.0935, 0.146], ["H", "2i", 0.097, 0.135, 0.908], ["H", "2i", 0.1975, 0.4374, 0.6735], ["H", "2i", 0.2032, 0.2286, 0.4675], ["H", "2i", 0.2262, 0.1681, 0.287], ["H", "2i", 0.2594, 0.5479, 0.9366], ["H", "2i", 0.3021, 0.826, 0.5184], ["H", "2i", 0.3419, 0.2084, 0.7028], ["H", "2i", 0.3453, 0.5795, 0.799], ["H", "2i", 0.3903, 0.3143, 0.9738], ["H", "2i", 0.4343, 0.786, 0.1677], ["H", "2i", 0.4343, 0.9003, 0.6576], ["H", "2i", 0.4421, 0.5764, 0.0959], ["O", "2i", 0.1858, 0.8727, 0.9977], ["O", "2i", 0.4897, 0.9479, 0.8516], ["N", "2i", 0.2237, 0.1251, 0.8784], ["S", "2i", 0.2824, 0.957, 0.8828], ["Br", "2i", 0.3729, 0.5741, 0.349]]}}, "measured": ["Measured at an unlisted temperature: a = 7.014 Å, b = 9.494 Å, c = 11.755 Å, α = 74.26°, β = 79.41° and γ = 86.75° (Wei et al., Organic & Biomolecular Chemistry, 2009; COD 7150687). The relaxed volume is 9.5% smaller. In the measured cell, the relaxed fractional coordinates put every atom but H within 0.26 Å of its measured place, and every H within 0.43 Å. A measured place of H is often rough, above all where it was found with X-rays, which hardly see H and put it too near the atom that it is bonded to."], "notes_on_the_results": {"notes": ["DFT reaches this structure both by itself and after a learned potential has taken the relaxation's first steps. No distortion of lower symmetry was looked for, except any that an order of spins or orbitals brings, so the crystal may be unstable against one.", "Its volume ends 10% smaller than in the measured structure from which it began. The calculation leaves out thermal and zero-point expansion.", "The strongest bonds, judged by their lengths, form separate C₁₃H₁₈O₂NSBr groups, and the shortest contact between those is H–O at 1.88 Å. Between atoms other than H it is O–N at 2.91 Å.", "No moments survive from a start with parallel spins.", "The band gap is indirect, from the zone-boundary point k = (0, 0.5, 0.5) to Γ. The least direct gap lies at Γ. Here k is in the reciprocal axes of the conventional cell."]}, "run_times": {"relaxation_and_ground_state": ["The learned potential PET-MAD, first guess at the structure, which DFT may not use (72 atoms): 24 s on 4 vCPUs (Intel Xeon).", "r²SCAN+rVV10 single point, 2 runs (72 atoms, 18 k-points, spin-polarised): 22 to 32 s each on 16 vCPUs (Intel Xeon).", "r²SCAN+rVV10 relaxation, 4 runs (72 atoms): from 9 s (18 k-points, 2 steps) to 43 s (18 k-points, 15 steps) on 16 vCPUs, summing to 1.7 min.", "r²SCAN+rVV10 single point with band energies, 2 runs (72 atoms, 18 k-points): 19 s (bands at 29 k-points) and 64 s (bands at 95 k-points) on 16 vCPUs (Intel Xeon).", "Together these used 65 vCPU-minutes."]}}